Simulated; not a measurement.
{"formula": "Li4MnCr3O8", "space_group": "C2/m", "property": "refractive index and optical absorption", "method": {"name": "r²SCAN+U by independent particles, moved to HSE06's gap, without excitons, local fields, phonons or spin–orbit coupling", "program": "dft", "known_error": "We have no test on magnets, and in our tests on 54 other crystals with direct gaps over 1.2 eV, it missed the refractive index measured below the gap by 3% on average."}, "notes": ["The onsets share the error of HSE06's gap. In our tests on 44 magnetic insulators of 3d metals, HSE06 missed the measured gap, mostly an edge of absorption, by 0.7 eV on average, and was usually too wide.", "The remaining notes are on the crystal's structure and ground state.", "In our tests on oxides, the gap in r²SCAN with a U missed measured ones by 0.5 eV on average, and was about as often too wide as too narrow.", "r²SCAN+U can choose the wrong magnetic order, or give one to a crystal that really has none."], "caution": "Some of these results are doubtful; see the notes after them.", "structure": {"cell": {"a": 10.27, "b": 5.751, "c": 5.821, "beta": 124.77}, "sites": [["Li", "2a", 0, 0, 0], ["Li", "2b", 0, 0.5, 0], ["Li", "4f", 0.25, 0.25, 0.5], ["Mn", "2c", 0, 0, 0.5], ["Cr", "2d", 0, 0.5, 0.5], ["Cr", "4e", 0.25, 0.25, 0], ["O", "4i", 0.2584, 0, 0.7736], ["O", "4i", 0.2622, 0, 0.2505], ["O", "8j", 0.0117, 0.2437, 0.7431]], "relaxed_in": "r²SCAN+U (U = 1.7 eV on Mn and 1 eV on Cr)", "starting_structure": "a calculated one from the Materials Project"}, "values": {"refractive_index_at_long_wavelengths": 2.04, "electronic_permittivity": 4.14, "refractive_index_at_589_nm": 2.09, "refractive_index_at_589_nm_by_polarisation": {"at 6° from a": 1.96, "nearly perpendicular to the ab plane": 2.12, "along b": 2.18}, "birefringence_at_long_wavelengths": 0.189, "birefringence_at_589_nm": 0.211, "abbe_number": 25, "onset_of_direct_absorption_at_1_per_μm_eV": 3.02, "onset_above_band_gap_eV": 0.02, "onset_of_direct_absorption_at_10_per_μm_eV": 5.2, "direct_absorption_at_589_nm_per_μm": 0, "efficiency_of_an_ideal_solar_cell_0.5_μm_thick_by_direct_absorption_percent": 3.5}, "ground_state": {"method": "r²SCAN+U", "program": "dft", "energy_above_hull_meV_per_atom": 16, "magnetic_order": "antiferromagnetic"}, "notes_on_the_results": {"notes": ["Every transition is moved up by 1.55 eV, which makes the least direct gap 3.02 eV, as in HSE06. The band gap in HSE06 is 2.99 eV, and without phonons nothing is absorbed between the two. The calculated cell, of 32 atoms, is nearly 8 copies of a smaller one, whose bands it folds together, so the least direct gap here may be an indirect gap of that smaller cell.", "The transition across r²SCAN+U's least direct gap is weak: its Kane energy 2|p|²/m is 0.04 eV, as a mean over polarisations. No transition at that point up to 3.0 eV higher has a mean Kane energy of 1 eV.", "Some polarisation reaches 1 per μm at 3.02 eV, and at 3.49 eV all of them do, a spread of 0.47 eV. The first polarisation lies at 7° from a and the last at 11° from a, 18° apart. In between, the strongest absorption falls back to 1.2 per μm, at 3.34 eV.", "Up to 10 eV, the mean ε₂, smoothed by 0.1 eV, has peaks of 0.54 at 4.2 eV and 6.2 at 8.4 eV.", "Sunlight (AM1.5G) offers 1.9 mA/cm² above the band gap of 2.99 eV, of which a film 500 nm thick on a mirror, with no reflection at its front, absorbs 1.4. With only the radiative loss of a perfect absorber with that gap, a film's efficiency would be 3.5%. That is as uncertain as the absorption near the edge.", "The shift exceeds the gap that it corrects, so the strength of the absorption near the edge is uncertain. Where that absorption is strong, the index is uncertain too, even at long wavelengths. In a magnet one shift for all transitions is crude, and those within an ion's own shell, which colour many such crystals, are missing. Its magnetic order, with its orbitals, has less symmetry than the given structure, and so adds to any difference between polarisations. Domains, or warmth, would average that part out.", "The remaining notes are on the crystal's structure and ground state.", "In its magnetic order, a distortion shifts atoms by up to 0.02 Å, which is averaged out in the structure that is given."]}, "run_times": {"this_property": ["HSE06 single point with band energies (32 atoms, 24 k-points, bands at 6 k-points, spin-polarised): 2.9 min on 16 vCPUs (Intel Xeon).", "r²SCAN+U single point with independent-particle optics (32 atoms, 160 k-points, 40-point k-mesh for the optics, 230 bands, k·p interpolation between the k-points, spin-polarised): 2.8 min on 16 vCPUs (Intel Xeon).", "r²SCAN+U single point with independent-particle optics (32 atoms, 160 k-points, 1 k-point for the optics, 78 empty bands, spin-polarised): 2.6 min on 16 vCPUs (Intel Xeon).", "Together these used 2.2 vCPU-hours."]}}